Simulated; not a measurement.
{"formula": "Nb2Co4Zn3", "space_group": "C2/m", "property": "magnetic moments under pressure", "method": {"name": "r²SCAN, from cells of slightly less and more volume with the shape and atoms relaxed, at 0 K", "program": "dft", "known_error": "In our tests of r²SCAN on three strongly magnetic metals, the net moment's fall with pressure was within 12% of the measured one in two of them, but three times too small in YFe₂, and in 29 crystals whose d ln m/d ln V was 1 or more, another meta-GGA found no magnetic order in half, and typically differed by a factor of two in the rest."}, "notes": ["The remaining notes are on the crystal's structure and ground state.", "r²SCAN puts the magnetic metals Cr, Fe and Co too low in energy beside many of their compounds, so one that has been made can seem unstable, most of all where that element is among its competing phases.", "r²SCAN can give a metal moments that are too large, or that the real one lacks, and can choose the wrong order."], "caution": "The crystal's structure or ground state is in some doubt; see the notes after the results.", "values": {"log_moment_slope_with_log_volume": 1.3, "hydrostatic_bulk_modulus_GPa": 164}, "structure": {"cell": {"a": 7.175, "b": 4.247, "c": 7.793, "beta": 88.02}, "sites": [["Nb", "4i", 0.3348, 0, 0.7855], ["Co", "4i", 0, 0, 0.3418], ["Co", "4i", 0.333, 0, 0.1094], ["Zn", "2a", 0, 0, 0], ["Zn", "4i", 0.3313, 0, 0.4328]], "relaxed_in": "r²SCAN", "starting_structure": "a calculated one from the Alexandria database"}, "ground_state": {"method": "r²SCAN", "program": "dft", "energy_above_hull_meV_per_atom": 55, "magnetic_order": "antiferromagnetic"}, "notes_on_the_results": {"notes": ["With 2% less and more volume (steps of 0.02 in ln V), and the shape and atoms relaxed, in the same magnetic order, the pressure changes by +3.43 and −3.13 GPa, which is a bulk modulus of 164 GPa. Each 1% of volume changes a by 0.34%, b by 0.32% and c by 0.34%, and the angles too.", "The integral of the spin density's size, which is 0.76 μB per atom, changes by −2.65% when squeezed and by +2.56% when stretched, so d ln m/d ln V is 1.30.", "The remaining notes are on the crystal's structure and ground state.", "Against the structure on which the magnetic orders were first compared, the lowest one's relaxation strains the crystal by up to 2.2%."]}, "run_times": {"this_property": ["r²SCAN relaxation in a fixed cell, 9 runs (18 atoms, 384 k-points, spin-polarised): from 40 s (2 steps) to 4.2 min (3 steps) on 16 vCPUs, summing to 16 min."]}}